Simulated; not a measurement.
{"formula": "Am6WO12", "space_group": "R-3", "property": "magnetic ground state among collinear orders", "method": {"name": "r²SCAN", "program": "dft", "known_error": "On compounds of Ce, Yb and the actinides in our tests, it told rightly whether a magnet has a net moment or is an antiferromagnet in 29 of 41, and gave moments to 30 of 43 that have no magnetic order."}, "notes": ["The moments are spins alone, and a site's is that within a sphere whose radius is about 0.4 of its atom's shortest bond.", "A label such as O1 counts that element's sites, in the structure's order.", "The values with spin–orbit coupling rest on a further run, with no atom moved and the spins started along c. All the others leave it out.", "Nearly all the compounds of Am from which the hull is built are copies of like elements' compounds, so a missing competing phase is likelier than usual.", "A partly filled 5f shell has several states in r²SCAN, and a calculation can end in one that is up to 0.1 eV per atom above the lowest, with another gap and another ranking of the magnetic orders. In our tests against measurement, r²SCAN bound trivalent americium too weakly, by about 0.8 eV for each Am atom, and tetravalent by 0.4. So it can make americium divalent where it really isn't.", "The moments on americium are the spins alone, without the orbital moment. In trivalent americium, the usual kind, the orbital moment cancels the spin, so americium may really have no moment.", "r²SCAN puts the filled 5f levels of americium too high and the empty ones too low, so the real gap may be much wider than r²SCAN's, as it was by 1.5 to 2 eV in our tests of three dioxides.", "The ground state's two gaps alone don't show whether spin–orbit coupling has inverted the bands."], "caution": "Some of these results are doubtful; see the notes after them.", "values": {"magnetic_order": "ferromagnetic", "kind_of_order_is_decided_in_this_method": true, "net_moment_μB_per_formula_unit": 36.0, "magnetisation_T": 1.5, "site_moments_μB": {"Am": 5.31, "W": 0.09, "O1": -0.09}, "with_spin_orbit": {"sizes_of_spin_moments_μB": {"Am": 5.12}, "net_spin_moment_μB_per_formula_unit": 35.01}, "without_it_on_the_same_k_points": {"sizes_of_spin_moments_μB": {"Am": 5.31}, "net_spin_moment_μB_per_formula_unit": 36.0}, "list_of_orders": [{"order": "parallel spins", "energy_meV_per_magnetic_atom": 0}, {"order": "spins opposed in none of the Am–Am pairs at 3.65 Å, 2/3 at 3.74 Å and all at 3.77 Å", "energy_meV_per_magnetic_atom": 12.4}, {"order": "spins opposed in 1/3 of the Am–Am pairs at 3.65 Å, 2/9 at 3.74 Å and 1/6 at 3.77 Å", "energy_meV_per_magnetic_atom": 14.3}, {"order": "spins opposed in 1/3 of the Am–Am pairs at 3.65 Å, 1/9 at 3.74 Å and 1/3 at 3.77 Å", "energy_meV_per_magnetic_atom": 17.7}, {"order": "spins opposed in all of the Am–Am pairs at 3.65 Å, 1/3 at 3.74 Å and all at 3.77 Å", "energy_meV_per_magnetic_atom": 29}]}, "structure": {"cell": {"a": 10.004, "c": 9.677}, "sites": [["Am", "18f", 0.0478, 0.2571, 0.6513], ["W", "3a", 0, 0, 0], ["O", "18f", 0.0334, 0.226, 0.4016], ["O", "18f", 0.0404, 0.1803, 0.8918]], "relaxed_in": "r²SCAN", "starting_structure": "a guess, made by putting other elements into another crystal's structure, with its cell estimated from like compounds, by learned potentials and a fit to DFT's volumes"}, "ground_state": {"method": "r²SCAN", "program": "dft", "energy_above_hull_meV_per_atom": 0}, "notes_on_the_results": {"notes": ["By their coarse meshes of k-points, the list's energies can be several meV off.", "This is the lowest state found from ten collinear starts. The list's distances and energies, per Am, are from rougher runs with fewer k-points, on the structure relaxed from parallel spins. With the two compared states relaxed and with the full k-points, the best other state lies 11.7 meV per Am higher. The gap depends on the magnetic order: on the k-points of the final runs in r²SCAN, an order with opposed spins at +11.7 meV per Am has a gap of about 0.4 eV, where the given order has none. The list leaves out further states, from +18.0 up."]}}